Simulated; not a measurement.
{"formula": "C13H8ClF2NO", "space_group": "P-1", "property": "Bader charges", "method": {"name": "r²SCAN+rVV10, with Bader's analysis of the density", "program": "our DFT code", "known_error": "In our tests on over 100 crystals, our DFT code's and VASP's mean charges of an element differed by 0.01 e in the median, and by about 0.3 e at most, in perchlorates, where our DFT code's match a calculation with all the electrons."}, "notes": ["Sites are numbered by element in the order of the structure's list, and are given only where an element's atoms differ by 0.05 e or more.", "A Bader charge is not an oxidation state: in a salt it's usually smaller, and in an alloy it also counts how the atoms share the space.", "Our own script averages the atoms' charges, and gives any maximum of the density on a bond between two like atoms of a non-metal or metalloid to those atoms.", "The remaining notes are on the crystal's structure and ground state.", "In a crystal of molecules, the gap in r²SCAN+rVV10 was typically 35 to 45% narrower than by G₀W₀ in our tests."], "values": {"mean_charges_e": {"C": 0.23, "H": 0.15, "O": -1.25, "N": -1.34, "Cl": -0.23, "F": -0.69}, "charges_of_unlike_sites_e": {"C1": 0.38, "C2": 0.45, "C3": 0.02, "C4": 0.03, "C5": 0.03, "C6": 1.54, "C7": 0.02, "C8": 0.07, "C9": 0.01, "C10": 0.0, "C11": -0.01, "C12": 0.0, "C13": 0.49, "H1": 0.1, "H2": 0.12, "H3": 0.5, "H4": 0.09, "H5": 0.09, "H6": 0.09, "H7": 0.08, "H8": 0.1}, "mean_basin_volumes_Å3": {"C": 9.8, "H": 5.6, "O": 16.5, "N": 13.6, "Cl": 28.9, "F": 16.2}}, "structure": {"cell": {"a": 5.082, "b": 8.001, "c": 13.388, "alpha": 76.56, "beta": 86.57, "gamma": 86.18}, "sites": [["C", "2i", 0.0087, 0.2528, 0.0059], ["C", "2i", 0.0294, 0.6999, 0.7963], ["C", "2i", 0.0532, 0.7781, 0.2671], ["C", "2i", 0.0901, 0.7085, 0.4523], ["C", "2i", 0.1187, 0.1749, 0.5372], ["C", "2i", 0.1493, 0.765, 0.1614], ["C", "2i", 0.1598, 0.107, 0.7217], ["C", "2i", 0.1763, 0.686, 0.3555], ["C", "2i", 0.1886, 0.2079, 0.1736], ["C", "2i", 0.2084, 0.6542, 0.9615], ["C", "2i", 0.2068, 0.1841, 0.0739], ["C", "2i", 0.2283, 0.6301, 0.8619], ["C", "2i", 0.239, 0.0848, 0.6251], ["H", "2i", 0.1866, 0.6339, 0.5194], ["H", "2i", 0.1866, 0.1552, 0.4626], ["H", "2i", 0.2356, 0.2328, 0.8756], ["H", "2i", 0.2588, 0.0319, 0.7883], ["H", "2i", 0.3379, 0.1541, 0.2281], ["H", "2i", 0.3591, 0.5991, 0.0147], ["H", "2i", 0.3763, 0.1133, 0.048], ["H", "2i", 0.3939, 0.5564, 0.8357], ["O", "2i", 0.3863, 0.7603, 0.1358], ["N", "2i", 0.0448, 0.2359, 0.9035], ["Cl", "2i", 0.4323, 0.5339, 0.3492], ["F", "2i", 0.0511, 0.6798, 0.6985], ["F", "2i", 0.4409, 0.9695, 0.6169]], "relaxed_in": "r²SCAN+rVV10", "starting_structure": "a measured one from the Crystallography Open Database"}, "ground_state": {"method": "r²SCAN+rVV10", "program": "our DFT code", "energy_above_hull_meV_per_atom": 300, "magnetic_order": "none"}, "notes_on_the_results": {"notes": ["The remaining notes are on the crystal's structure and ground state.", "Its volume ends 9% smaller and its cell's b ends 8% shorter than in the measured structure from which it began. The calculation leaves out thermal and zero-point expansion."]}, "run_times": {"this_property": ["Our DFT code, r²SCAN+rVV10 single point with Bader charges (52 atoms, 96 k-points): 59 s on 16 vCPUs (Intel Xeon)."]}}